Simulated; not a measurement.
{"formula": "SrZrRuO6", "space_group": "P-31c", "property": "magnetocrystalline anisotropy and orbital moments", "method": {"name": "r²SCAN with spin–orbit coupling, by second variation with a local stand-in for r²SCAN's exchange–correlation kernel in the spins' response", "program": "dft", "known_error": "On 20 ferromagnetic metals in our tests, given their measured structures and orders, it had the measured easy direction for 15 and the anisotropy constant within a factor of two for 10, but another order can reverse its sign."}, "notes": ["These values belong to the calculated collinear order, which may well not be the real one, and another order would have others.", "The finest k-mesh has 1,568 points, with 146 empty bands and a smearing of 0.1 eV.", "The remaining notes are on the crystal's structure and ground state.", "Without a U, r²SCAN can turn an insulating oxide or halide with moments into a metal.", "r²SCAN can give a metal moments that are too large, or that the real one lacks, and can choose the wrong order."], "caution": "The crystal's structure or ground state is in some doubt; see the notes after the results.", "values": {"anisotropy_constant_MJ_per_m3": null}, "structure": {"cell": {"a": 5.341, "c": 10.542}, "sites": [["Sr", "2b", 0, 0, 0], ["Zr", "2c", "1/3", "2/3", 0.25], ["Ru", "2d", "2/3", "1/3", 0.25], ["O", "12i", 0.024, 0.386, 0.6471]], "relaxed_in": "r²SCAN", "starting_structure": "a calculated one from the Alexandria database"}, "ground_state": {"method": "r²SCAN", "program": "dft", "energy_above_hull_meV_per_atom": 115, "magnetic_order": "ferromagnetic"}, "notes_on_the_results": {"notes": ["None of the figures below is given as a value, since it is an oxide or a halide that comes out as a metal, which is often false and then spoils the anisotropy.", "Spin–orbit coupling is added to the collinear state by second variation. In r²SCAN the spin moments within atomic spheres are Ru 1.12, O 0.06 μB. The net spin moment gives μ₀M = 0.18 T.", "The spins come out lying in the plane at right angles to c. Along c they cost 0.059 meV per magnetic atom more, so K = −0.073 MJ/m³, to within about 0.138 from the k-points and their smearing.", "Orbital moments within atomic spheres, in second variation, with the spins along c and then along [1 −1 0], and positive where parallel to the atom's spin: Zr 0.004 and 0.002; Ru −0.073 and −0.079; O −0.002 and −0.003 μB.", "The remaining notes are on the crystal's structure and ground state.", "The Ru ions lie on a symmetry axis and, by a rough count from the net moment, may have their d level partly filled. Uniform strains that split it led to no clearly lower state, but no run started from a Jahn–Teller distortion that alternates from ion to ion. So r²SCAN could have missed a gap that needs such a distortion, or an order of the orbitals or charges.", "The ground state leaves out spin–orbit coupling, which is strong on Ru, and can change or remove the moments, and with them the order and any gap."]}, "run_times": {"this_property": ["r²SCAN single point with force-theorem magnetic anisotropy, 2 runs (18 atoms, 196 k-points, spin-polarised): 46 s and 2.3 min (1,568-point k-mesh for the non-self-consistent bands) on 16 vCPUs (AMD EPYC).", "pymatgen, Ewald sums of magnetic dipoles: 2 s on 4 vCPUs (AMD EPYC).", "Together these used 49 vCPU-minutes."]}}